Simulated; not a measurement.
{"formula": "LaRhAl5", "space_group": "P4/mmm", "property": "electric field gradients and quadrupole couplings", "method": {"name": "r²SCAN", "program": "dft", "known_error": "In our tests on 74 crystals, 83 quadrupole couplings of various elements lay typically 10% from the measured ones, and within 25% four times in five, though small ones can be far off."}, "notes": ["The gradients are for atoms at rest. Vzz is the tensor's principal value of largest size. A coupling is the size of eQVzz/h, for the isotope's tabulated quadrupole moment Q (Stone, IAEA, INDC(NDS)-0833, 2021). A site's number counts its element's sites in the structure's order."], "caution": "Some of these results are doubtful; see the notes after them.", "structure": {"cell": {"a": 4.361, "c": 7.111}, "sites": [["La", "1a", 0, 0, 0], ["Rh", "1b", 0, 0, 0.5], ["Al", "1c", 0.5, 0.5, 0], ["Al", "4i", 0, 0.5, 0.3128]], "relaxed_in": "r²SCAN", "starting_structure": "a calculated one from the Alexandria database"}, "values": {"sites": {"La": {"Vzz_1e21_V_per_m2": null}, "Rh": {"Vzz_1e21_V_per_m2": -2.2, "asymmetry": 0.0}, "Al1": {"Vzz_1e21_V_per_m2": 1.39, "asymmetry": 0.0, "Vzz_axis": "along c", "isotope": "27Al", "quadrupole_coupling_size_MHz": 4.94, "highest_NQR_line_MHz": 1.48}, "Al2": {"Vzz_1e21_V_per_m2": 4.42, "asymmetry": 0.43, "Vzz_axis": "at right angles to c", "isotope": "27Al", "quadrupole_coupling_size_MHz": 15.7, "highest_NQR_line_MHz": 4.55}}}, "ground_state": {"method": "r²SCAN", "program": "dft", "energy_above_hull_meV_per_atom": 86, "magnetic_order": "none"}, "notes_on_the_results": {"notes": ["In 10²¹ V/m², Vzz comes out as +0.17 (asymmetry 0.00) at La. That isn't given as a value, since it changes much with the k-points.", "By Löwdin's projections, Al1's p orbital along the axis of Vzz holds 0.67 electrons, and the two across it 0.70 each on average; Al2's p orbital along the axis of Vzz holds 0.51 electrons, and the two across it 0.74 each on average. These counts move charge from anions to cations, so they compare only between sites with like neighbours, and to about 0.03 electron. In our tests such counts followed large changes of a gradient, but not always those of about 10%.", "At Rh, a coarser mesh of k-points may change the gradient by up to a quarter, or by 0.04 × 10²¹ V/m² where it is small."]}, "run_times": {"this_property": ["r²SCAN single point with electric field gradients (7 atoms, 2,704 k-points): 9 s on 16 vCPUs (AMD EPYC).", "r²SCAN single point with electric field gradients (7 atoms, 1,440 k-points): 10 s on 4 vCPUs (AMD EPYC).", "r²SCAN single point (7 atoms, 640 k-points): 9 s on 4 vCPUs (AMD EPYC).", "Together these used 3.7 vCPU-minutes."]}}